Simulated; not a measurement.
{"defect": "a dangling bond on Si, backed by two N and one O", "passivant": "Br", "place": "4.1 Å into the amorphous Si₄O₅N₂ from interface 1, Si(001) under Si₄O₅N₂", "stack": "Si₄O₅N₂ on Si(001)", "series": ["one dangling bond's passivants (at H148, a dangling bond on Si, backed by two N and one O) in a stack of Si₄O₅N₂ on Si(001), by the passivant", "Br on the dangling bonds in a stack of Si₄O₅N₂ on Si(001)"], "model": "The clean cell has 236 atoms and is 11.5 × 11.5 Å in the plane. It repeats 18 Å of Si and 11 Å of amorphous Si₄O₅N₂, with no vacuum. In the plane the Si has r²SCAN's lattice constant (a = 5.444 Å). The film is one small, fully bonded network of about 2.4 g/cm³, which stands in for the glass. The channel's atoms with one, two and three bonds to O or N number 4, 4 and 1 at interface 1, and 4, 5 and 3 at interface 2. The cell is one of 48 networks that were annealed by switching bonds under a model of springs, with six H atoms on chosen sorts of site. The learned potential PET-MAD relaxed the lowest, and r²SCAN chose among eight for a low energy, a clean gap, a small field in the channel and a usual density. The cell was aged until 47 anneals and pushes with PET-MAD proposed nothing that r²SCAN put 0.01 eV lower. r²SCAN then relaxed its atoms and its period. A real interface has many local structures, and this is only one.", "method": "Plane-wave PAW DFT in our DFT code, with waves that fade out about a cutoff of 510 eV and end at 561, the one k-point (¼, ¼, ¼) and 0.01 eV of Gaussian smearing. The meta-GGA r²SCAN and the screened hybrid HSE06 each relaxed all the atoms, at a fixed lattice. The learned potential PET-MAD, which knows no charge, relaxed 10 starts of the bare defect and 40 with the passivant, and proposed their forms. Rough neutral single points, and then the relaxed states' orbitals, suggested which charges could be stable with the Fermi level between about -1.6 and 2.7 eV on HSE06's scale below. No charge past ±4 was tried, nor past ±2 in a cell that differs from the clean one only by an O atom or an added H. r²SCAN relaxed the likeliest forms, and any that were built by rule, with the charge +1, 0 or −1 when bare and 0 with the passivant. In each charge that the passivated one held, it also relaxed any new form among the lowest two that another learned potential found from those forms and 32 or more distortions. For the passivated defect that search had two rounds, whose starts and forms are counted together, repeats included. The second had more and other distortions, and handed up to twice as many forms to r²SCAN. HSE06 relaxed the lowest of them, and further starts. Each charge's lowest state was then solved again with a free spin and a search for lower electronic states. A charge counts only if it stays at the defect, and its periodic images are removed by this study's own solution of Komsa and Pasquarello's model for layered dielectrics. The single points are only of the charges that HSE06 holds. So small a cell can't show a shallow level. A layer's band edges are calculated apart, in the same functional on a k-mesh, and lined up by the potential at its inner atoms. They are the bulk material's, and lack a thin layer's confinement, though a monolayer's are those of the lone sheet. A crystal's have r²SCAN's shift from spin–orbit coupling, which nothing else has, and a glass's lie in the tails of its bands. No energy has vibrations or temperature.", "known_errors": "Against 10 measured activation energies of H₂'s reaction with dangling bonds and of the H's loss, with zero-point terms, HSE06 was 0.35 eV off on average (16% of their size). That missed our marks, but beat predicting no change between like cases. The others' mean misses were: HISS 0.36 eV (17%), r²SCAN 0.39 eV (18%). At the Si and Ge of a channel, its barriers counted from H₂ in the gas were on average 0.33 eV too low (21%), and its energies to free an H atom 0.48 eV too high (18%). Some of the measured barriers count from H₂ dissolved in the oxide, which could move that first error by 0.1 eV (6%) either way. Those are all in Si, SiGe, SiC or SiO₂, and no other material's, passivant's or step's energy was checked. r²SCAN's anharmonic X–H stretches were on average 2.6% from 12 measured ones, some of them on free surfaces. That failed our check, as it did no better between like cases than predicting no change. Against 10 measured levels of dangling bonds at Si and SiC under SiO₂, HSE06 was 0.58 eV off on average (28% of the gap). That failed our check, as it did no better between like cases than predicting no change. On Si its +1/0 levels were on average 0.31 eV too low (28%), and its 0/−1 levels 0.13 eV too high (12%). On SiC those of a C adatom over a second-layer C, which may not be the measured centre, were 2.01 eV too high (62%). Against 46 measured levels of main-group defects in bulk crystals, placed in the middle of such stacks' channels, HSE06 gave a value for 43, and was 0.13 eV off on average (7% of the gap). That missed our marks, but beat predicting no change between like cases. Against 24 measured levels of transition metals placed likewise, HSE06 was 0.18 eV off on average (13% of the gap). That passed our check. Against 9 measured levels in insulators, which are less surely assigned, HSE06 gave a value for 7, and was 0.54 eV off on average (8% of the insulator's calculated gap), mostly too low. That missed our marks, but beat predicting no change between like cases. Against 36 measured valence offsets at insulators, HSE06 was 0.73 eV off on average (36% of their size), mostly too low. That missed our marks, but beat predicting no change between like cases. HSE06's isotropic hyperfine couplings were a median of 22% from 9 measured ones. That missed our marks, but beat predicting no change between like cases. A 4×4 k-mesh moved r²SCAN's formation energies of seven defects by up to 0.03 eV (about 1%) in a stack on Si that is 12 Å wide, and a Si vacancy's by 0.18 eV (about 5%) in one of 11 Å. The search for forms had one round unless the method says two, and it can miss a lower one, above all in a glass. After one round, a harder search put some charge over 0.1 eV lower in r²SCAN in 18 of 70 random defects, by 0.55 eV on average (19% of those formation energies) and up to 1.3. After two, a third round did so in 8 of 50 others, by 0.47 eV on average (23% of those formation energies) and up to 1.0. A state with fewer than two unpaired electrons had our DFT code's light search for lower electronic states, and its standard one lowered none of 180 such states. In 139 defects, VASP's r²SCAN levels on the same structures differed by 0.02 eV on average (0.8% of the first layer's HSE06 gap). In 73 cases drawn at random, a wider search from another seed found a passivated form over 0.1 eV lower in r²SCAN for 21, by up to 3.44 eV (74% of its binding energy). In 69 cases, VASP's r²SCAN binding energy on the same structures differed by 0.03 eV on average (0.5%).", "notes": ["The stack was built round an H atom at this site, so a larger passivant may have less room than one that was there as the insulator grew.", "In each charge the search preferred forms in which the passivant stays as a cap on that atom. One with other bonds can be lower.", "Bare: The defect may have further levels in its own layer's wider gap, since a charge whose orbital lies in the bands of Si can't be kept on it here.", "Bare: At a level outside the gap of Si, one of the two charges would in time give its carrier to those bands. It stays at the defect here, since this thin cell's gap is wider or its own atoms hold it.", "With the passivant: No other charge was run, as no form had an orbital at the defect that could take one in that range. This cell can't show a shallow level.", "With the passivant: The defect may have further levels in its own layer's wider gap, since a charge whose orbital lies in the bands of Si can't be kept on it here."], "conventions": "Edges, levels and orbitals count from each functional's own valence edge of Si, where that layer comes nearest to the bare defect. A built-in field makes that edge vary with depth, which moves any energy that changes the charge. A binding energy is what it takes to remove the passivant, and a reaction energy is negative where passivation gives energy off. An energy at an edge or at mid-gap has the Fermi level there in Si, and each defect in its lowest held charge. Atoms keep their numbers in the clean stack, added ones follow those, and z runs across the layers. Each near atom is at its periodic image nearest the defect, so a bond may cross the cell's edge. An IAO charge is an atom's charge in our DFT code's intrinsic atomic orbitals.", "band_edges_eV": {"HSE06": {"Si": {"valence": 0.0, "conduction": 1.13}, "amorphous Si₄O₅N₂": {"valence": -2.36, "conduction": 3.64}}, "HISS": {"Si": {"valence": 0.0, "conduction": 1.41}, "amorphous Si₄O₅N₂": {"valence": -2.69, "conduction": 4.17}}, "TASK": {"Si": {"valence": 0.0, "conduction": 1.0}, "amorphous Si₄O₅N₂": {"valence": -2.26, "conduction": 4.36}}, "r²SCAN": {"Si": {"valence": 0.0, "conduction": 0.76}, "amorphous Si₄O₅N₂": {"valence": -1.97, "conduction": 3.07}}, "G₀W₀ from HSE06, in the bulk crystal, on HSE06's scale, with no like correction to the defect's levels": {"known_error": "G₀W₀'s edges aren't shown to be better than the hybrids'. It has no vertex terms or vibrations, its gap of Si is 1.41 eV, or 26% over the 1.12 measured at room temperature, and a start from r²SCAN made seven crystals' gaps 6 to 15% narrower.", "Si": {"valence": -0.55, "conduction": 0.86}}}, "binding_energy_eV": {"against a free Br atom": {"with both in charge 0": {"HSE06": 1.31, "HISS": 1.39, "r²SCAN": 1.46}, "at the valence edge": {"HSE06": 1.31, "HISS": 1.34, "r²SCAN": 1.46}, "at mid-gap": {"HSE06": 1.31, "HISS": 1.39, "r²SCAN": 1.46}, "at the conduction edge": {"HSE06": 1.31, "HISS": 1.39, "r²SCAN": 1.46}}}, "reaction_energy_at_mid-gap_eV": {"exchanging atoms with Br₂ molecules": {"HSE06": -0.17, "HISS": -0.33, "r²SCAN": -0.31}, "from HBr, giving off 1/2 H₂": {"HSE06": 0.37, "HISS": 0.24, "r²SCAN": 0.22}}, "effect on the gap of Si": {"bare, it is neutral across the gap; with the passivant, it is neutral across the gap": ["HSE06", "r²SCAN"], "bare, it has a deep level in the gap; with the passivant, it is neutral across the gap": ["HISS"]}, "lowest_held_charges_as_the_Fermi_level_rises_through_that_gap": {"bare": {"HSE06": ["0"], "HISS": ["+1", "0"], "TASK": ["0"], "r²SCAN": ["0"]}, "passivated": {"HSE06": ["0"], "HISS": ["0"], "r²SCAN": ["0"]}}, "charge_transition_levels_eV": {"bare": {"+1/0": {"HSE06": -0.12, "HISS": 0.05, "TASK": -0.55, "r²SCAN": -0.46}, "0/−1": {"HSE06": 1.31, "HISS": 1.68, "TASK": 1.19, "r²SCAN": 1.07}}, "passivated": "No deep level was found."}, "agreement_of_the_functionals": {"spread_of_the_binding_energy_at_mid-gap": "0.15 eV, or 11% of HSE06's binding energy", "all_give_the_reaction_with_the_elements_one_sign": true, "all_give_one_effect_on_the_gap": false}, "bare_at_mid-gap_in_HSE06": [{"charge": "0", "net_spin_moment_mu_B": 1, "atoms": [{"atom": "Si147", "bonds_angstrom": {"O186": 1.632, "N140": 1.735, "N132": 1.782}, "bond_angles_degrees": [88.8, 110.2, 124.1], "iao_charge": 1.22, "iao_charge_in_the_clean_stack": 1.41}], "largest_move_of_a_host_atom_angstrom": {"within 5 Å": 1.08, "beyond": 0.09}, "hirshfeld_spins": {"Si147": 0.67}, "hyperfine_couplings_MHz": [{"atom": "Si147", "isotope": "Si-29", "isotropic": -1045.5, "principal_values": [-1158.6, -990.1, -987.8]}, {"atom": "O186", "isotope": "O-17", "isotropic": -111.1, "principal_values": [-132.0, -101.5, -99.6]}, {"atom": "N132", "isotope": "N-14", "isotropic": 31.8, "principal_values": [27.7, 28.0, 39.7]}, {"atom": "Si183", "isotope": "Si-29", "isotropic": -28.6, "principal_values": [-32.6, -26.6, -26.6]}], "localised_orbitals": [{"eV": -0.97, "spin": "up", "filling": 1.0, "share_on_the_near_atoms": 0.84, "largest_shares": {"Si147": 0.5, "N132": 0.1, "N140": 0.08, "O186": 0.08}}, {"eV": 2.08, "spin": "down", "filling": 0.0, "share_on_the_near_atoms": 0.43, "largest_shares": {"Si147": 0.26}}], "included_correction_for_periodic_images_eV": 0.0}], "passivated_in_HSE06": [{"charge": "0", "net_spin_moment_mu_B": 0, "atoms": [{"atom": "Br237", "bonds_angstrom": {"Si147": 2.263}, "iao_charge": -0.23}, {"atom": "Si147", "bonds_angstrom": {"O186": 1.616, "N140": 1.702, "N132": 1.783, "Br237": 2.263}, "bond_angles_degrees": [87.5, 97.3, 99.8, 119.8, 123.8, 127.6], "iao_charge": 1.47, "iao_charge_in_the_clean_stack": 1.41}], "new_bonds_angstrom": {"Si147–Br237": 2.26}, "largest_move_of_a_host_atom_angstrom": {"within 5 Å": 0.44, "beyond": 0.13}, "included_correction_for_periodic_images_eV": 0.0, "near_atoms_angstrom": {"Br237": [-0.26, -1.09, 0.14], "Si147": [0.26, 1.09, -0.14], "O186": [0.08, 1.61, 1.38], "N140": [1.72, 0.86, -0.98], "N132": [-0.33, 1.97, -1.57], "Si163": [0.8, 0.92, -2.49], "N139": [-0.16, -0.49, -2.77], "Si183": [-0.29, 0.71, 2.75], "O209": [-1.54, -0.24, 2.42], "O215": [1.74, -2.26, -1.61], "O198": [1.04, -0.09, 3.22], "Si118": [-1.9, -0.46, -2.91], "Si160": [0.69, -2.01, -2.81], "Si155": [-2.89, -1.01, 1.96], "Si167": [3.39, 0.79, -1.09], "O212": [-3.3, -1.57, 0.46], "Si180": [-1.85, 2.6, -2.16], "N129": [-2.55, -1.96, -2.18], "O194": [-0.59, -3.83, 2.12]}}], "run_times": ["r²SCAN relaxation in our DFT code, 8 runs (235 to 236 atoms): 60 to 185 s each on 16 vCPUs (AMD EPYC).", "search of the defect's forms with the learned potential PET-MAD, 3 runs (235 to 236 atoms): 190 to 269 s each on 16 vCPUs (AMD EPYC, Intel Xeon).", "r²SCAN single point with a search for lower states in our DFT code, 4 runs (235 to 236 atoms): 84 to 131 s each on 16 vCPUs (AMD EPYC).", "r²SCAN rough single points on the proposed forms in our DFT code, 3 runs (235 to 236 atoms): 69 to 116 s each on 16 vCPUs (AMD EPYC, AMD EPYC 9755, Intel Xeon 6975P-C).", "HSE06 relaxation in our DFT code (236 atoms): 245 s on 16 vCPUs (AMD EPYC).", "HSE06 single point with a search for lower states in our DFT code, 4 runs (235 to 236 atoms): 29 to 38 s each on one H200.", "HSE06 relaxation in our DFT code, 3 runs (235 atoms): 14 to 23 s each on one H200.", "HISS single point with a search for lower states in our DFT code, 4 runs (235 to 236 atoms): 46 to 55 s each on one H200.", "TASK single point with a search for lower states in our DFT code, 4 runs (235 to 236 atoms): 90 to 179 s each on 16 vCPUs (AMD EPYC).", "r²SCAN relaxation in our DFT code, 3 runs (236 atoms): 11 to 13 s each on one H100.", "relaxations with a learned potential, and not DFT, 2 runs (236 atoms): 5 to 15 s each on one shared H100.", "r²SCAN single point with a search for lower states in our DFT code (236 atoms): 12 s on one H100.", "HSE06 relaxation in our DFT code (236 atoms): 14 s on one H100.", "HSE06 single point with a search for lower states in our DFT code (236 atoms): 31 s on one H100.", "HISS single point with a search for lower states in our DFT code (236 atoms): 49 s on one H100."]}